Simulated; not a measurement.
{"formula": "PdAs2", "space_group": "Pa-3", "property": "vacancy", "of": {"defect": "As vacancy", "charge": 0}, "method": {"name": "r²SCAN supercell, relaxed in a fixed cell", "program": "dft", "known_error": "In 25 pure metals the vacancy's energy was 0.3 eV from the measured one on average and up to 1.1 eV off; no alloy or metallic compound was checked, and of magnetic compounds only two oxides, whose O vacancies were 0.3 and 0.9 eV too high."}, "notes": ["It is in a supercell of 48 atoms that repeats every 10.4 Å.", "In the compound the chemical potential of As is at most its element's, and wherever it is lower, the vacancy costs less by as much."], "values": {"formation_energy_with_its_atom_put_in_its_element_eV": 2.14, "the_same_with_no_atom_moved_eV": 2.41, "element_as": "black As (space group Cmce, not its usual form)", "change_of_net_moment_muB": 0.0}, "structure": {"cell": {"a": 6.028}, "sites": [["Pd", "4a", 0, 0, 0], ["As", "8c", 0.3841, 0.3841, 0.3841]], "relaxed_in": "r²SCAN", "starting_structure": "a measured one from the Crystallography Open Database"}, "ground_state": {"method": "r²SCAN", "program": "dft", "energy_above_hull_meV_per_atom": 0, "magnetic_order": "none"}, "notes_on_the_results": {"notes": ["Relaxing moves the nearest atoms: 1 As by 0.42 Å inwards; 3 Pd by 0.06 Å outwards.", "A learned potential (PET-OMat) gave DFT its first guess, and found no other low minimum by pushing the atoms around this vacancy. From the undistorted crystal, DFT reached the same energy."]}, "run_times": {"this_property": ["The learned potential PET-OMat, relaxations of a supercell with a vacancy (47 atoms, 1 defect position): 22 s on 16 vCPUs (AMD EPYC).", "r²SCAN relaxation in a fixed cell, 3 runs (3×3×3 k-mesh): from 34 s (48 atoms, 4 steps) to 47 s (47 atoms, 5 steps) on 16 vCPUs (AMD EPYC), summing to 1.9 min.", "r²SCAN single point, 6 runs (47 atoms): from 27 s (3×3×3 k-mesh) to 2.3 min (6×6×6 k-mesh) on 16 vCPUs (AMD EPYC), summing to 6.0 min.", "r²SCAN single point, 2 runs (12 atoms): 8 s (108 k-points) and 40 s (864 k-points) on 4 vCPUs (AMD EPYC).", "Together these used 2.3 vCPU-hours.", "Its runs, timed or not, include those on the perfect crystal, but not any shared ones behind its element's energy."]}}